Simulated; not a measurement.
{"formula": "La2Ir3PtGa4", "space_group": "P-4m2", "property": "Bader charges", "method": {"name": "r²SCAN, with Bader's analysis of the density", "program": "our DFT code", "known_error": "In our tests on over 100 crystals, our DFT code's and VASP's mean charges of an element differed by 0.01 e in the median, and by about 0.3 e at most, in perchlorates, where our DFT code's match a calculation with all the electrons."}, "notes": ["Sites are numbered by element in the order of the structure's list, and are given only where an element's atoms differ by 0.05 e or more.", "A Bader charge is not an oxidation state: in a salt it's usually smaller, and in an alloy it also counts how the atoms share the space.", "Our own script averages the atoms' charges, and gives any maximum of the density on a bond between two like atoms of a non-metal or metalloid to those atoms.", "Electrons between the atoms, as in an electride, count as an atom's unless the density has a maximum there.", "The values leave out spin–orbit coupling."], "values": {"mean_charges_e": {"La": 1.66, "Ir": -1.34, "Pt": -1.01, "Ga": 0.43}, "charges_of_unlike_sites_e": {"Ir1": -0.97, "Ir2": -1.53}, "mean_basin_volumes_Å3": {"La": 20.6, "Ir": 24.1, "Pt": 21.9, "Ga": 13.6}}, "structure": {"cell": {"a": 4.263, "c": 10.453}, "sites": [["La", "2g", 0, 0.5, 0.2492], ["Ir", "1a", 0, 0, 0], ["Ir", "2g", 0, 0.5, 0.6318], ["Pt", "1b", 0.5, 0.5, 0], ["Ga", "1c", 0.5, 0.5, 0.5], ["Ga", "1d", 0, 0, 0.5], ["Ga", "2g", 0, 0.5, 0.8719]], "relaxed_in": "r²SCAN", "starting_structure": "a calculated one from the Alexandria database"}, "ground_state": {"method": "r²SCAN", "program": "our DFT code", "energy_above_hull_meV_per_atom": 29, "magnetic_order": "none"}, "run_times": {"this_property": ["Our DFT code, r²SCAN single point with Bader charges (10 atoms, 486 k-points): 51 s on 4 vCPUs (AMD EPYC)."]}}